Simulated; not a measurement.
{"step": "MoO(NH3)* → MoO(NH2)* + H*", "face": "β-Mo₂N(001)", "about": "Part of a network of reactions for the thermal atomic layer deposition of Mo2N on itself. The slab was cut from the crystal at rev-vdW-DF2's lattice (a = 4.244, c = 7.987 Å), and is 10.3 Å thick, with its lowest 67% of atoms held and Mo and N outermost. In rev-vdW-DF2 it had the lowest surface energy of 12 endings with the film's own formula, of 8 low-index faces that aren't polar, each in its smallest cell. In rev-vdW-DF2's tests of this slab with Cl, CO and an adatom, a finer k-mesh than the energies' moved an energy of adsorption by up to 0.03 eV (1.3%), a wider cell (where the site was the same) by 0.01 eV (0.4%), and more held layers by 0.01 eV (0.6%), where the percentages are of those energies' mean size. In rev-vdW-DF2 3.5% of the bulk crystal's phonon modes are imaginary, down to 125i cm⁻¹, so it may distort, though this slab didn't. By that functional's static energies this ending would take up more N wherever the film is stable, so a lone fragment here binds to a face that would probably be partly covered. Vibrations are taken on a rigid slab, so by the reduced mass the stretch of a bond to one of its N, other than H's, can be a quarter or more too low. The film is taken to be this form of the crystal, though it may grow in another, or be amorphous.", "method": "Plane-wave PAW DFT in our DFT code. rev-vdW-DF2 made the structures and vibrations, from starts that learned potentials proposed, and r²SCAN+rVV10, optB88-vdW and RPBE are single points on those structures. optB88-vdW is close kin to rev-vdW-DF2, so their agreement shows little, and RPBE has no dispersion, so it binds large fragments too weakly. A star marks what is adsorbed. Each fragment is alone in its cell on a clean face, where a film that grows is crowded and rough. Energies are electronic, with no zero-point energy unless they say so. The slab is Mo72N36, with its lowest 72 atoms held, in a cell of 1.08 nm² by 27.5 Å, with a dipole correction. Its k-mesh is 2×2 shifted for structures and 3×3 shifted for energies, which are extrapolated from a Gaussian smearing of 0.2 eV. Each energy had a search for lower electronic states. rev-vdW-DF2's also tested for a magnet, and the other methods have spin only where it found one. Wavenumbers are with the slab held still, so by the reduced mass the stretch of a bond to one of its atoms is too low, by up to about half where that atom is much the lighter. Reactants and products are each at their lowest found, and apart, from runs that aren't among those timed here. Atoms count as bonded within 1.22 times the sum of their covalent radii plus 0.1 Å, and hollows of different stacking aren't told apart.", "search": "The learned potential PET-MAD began 18 scans and 40 guesses with the bonds half made, and refined the lowest, which it also tried at 24 other places. Another learned potential climbed from 32 copies of the lowest tops. DFT tried 3 of the lowest paths, and a lower one may exist. Moves between sites and conformers are taken to be faster than the step. One calculator jumped between all these structures, which is the likely cause of any warning on its trajectory's energy.", "known_errors": ["Against 15 barriers of small molecules on Ru, Rh, Ir and NiAl, derived from measurements (three are those of functionals that match molecular beams, one of them RPBE), the mean absolute error was 0.41 eV (46% of the mean size) in rev-vdW-DF2, 0.50 (55%) in r²SCAN+rVV10, 0.35 (39%) in optB88-vdW and 0.16 (18%) in RPBE. On average rev-vdW-DF2 put the 7 from the gas 0.56 eV (77%) too low, the 5 splittings on the surface 0.29 eV (31%) too low and the 3 recombinations 0.28 eV (22%) too high. In rev-vdW-DF2, 29 differences between them of over 0.2 eV (0.87 on average) were 58% off, and 86% had the right sign. So rev-vdW-DF2 missed our pass mark (0.2 eV and 25%, with differences under 50% off and 85% right in sign). RPBE met it. Trends between faces are barely tested. No measured case had a halogen, a precursor or a large ligand, or was on Mo or a silicide.", "In all 26 whole reactions that were checked against tabulated enthalpies (of metal halides, carbonyls and RuO₄), all four methods put the way from the gaseous precursor to the film too far uphill, by a mean 1.6 to 1.9 eV a molecule (47% to 57% of the mean size). Their spread doesn't show this error, and how it's shared among the steps is unknown.", "A random 162 steps were searched again on PET-MAD alone, about three times as hard and from another seed. In rev-vdW-DF2 its top was over 0.1 eV lower (about 14% of a typical barrier) in 24, and that much higher in 11. Only 10 of the lower ones were converged saddles that lead to the products, and those were at most 0.5 eV lower.", "As a test of the program alone, VASP made r²SCAN+rVV10 single points on the same structures for 1099 steps of smaller fragments without spin. Its barriers differed from our DFT code's by a mean 0.004 eV (0.6% of their mean size), and by at most 0.03."], "outcome": "The top is a saddle that was converged on DFT's forces, with a negative curvature along its mode. DFT relaxations from its two sides gave the structures before and after it. Those could stop at 0.05 eV/Å, so either may be a shelf and no true minimum.", "top_above_the_reactants_eV": {"rev-vdW-DF2": 0.41, "r²SCAN+rVV10": 0.44, "optB88-vdW": 0.5, "RPBE": 0.64, "range": "0.23 eV, 46% of their mean size (0.09 eV without RPBE)"}, "reaction_energy_eV": {"rev-vdW-DF2": -1.26, "r²SCAN+rVV10": -1.32, "optB88-vdW": -1.16, "RPBE": -0.99, "range": "0.33 eV, 28% of their mean size (0.16 eV without RPBE)", "signs": "agree"}, "rates": {"about": "By transition-state theory, at kT/h over the highest in free energy of the top and the two sides, with no tunnelling, diffusion or count of equivalent paths. Where two fragments meet, a constant is per site, and is to be multiplied by both coverages. The adsorbate's atoms vibrate harmonically on a rigid slab, with imaginary modes and those under 50 cm⁻¹ raised to that, which understates the entropy of what is loosely bound.", "°C": [200, 300, 400], "forward": {"rev-vdW-DF2_zero_point_change_to_the_top_eV": -0.17, "rev-vdW-DF2_prefactor_over_the_top_at_300_°C_per_s": "1.4e+12", "log10_rate_constant_per_s": {"rev-vdW-DF2": [9.5, 10.0, 10.4], "r²SCAN+rVV10": [9.2, 9.8, 10.1], "optB88-vdW": [8.6, 9.2, 9.7], "RPBE": [7.1, 8.0, 8.7], "range": [2.4, 2.0, 1.7], "range_without_RPBE": [0.9, 0.8, 0.7]}}, "backward": {"rev-vdW-DF2_zero_point_change_to_the_top_eV": 0.02, "rev-vdW-DF2_prefactor_over_the_top_at_300_°C_per_s": "1.4e+13", "log10_rate_constant_per_s": {"rev-vdW-DF2": [-4.9, -1.7, 0.5], "r²SCAN+rVV10": [-5.8, -2.5, -0.1], "optB88-vdW": [-4.8, -1.6, 0.6], "RPBE": [-4.4, -1.3, 0.8], "range": [1.4, 1.2, 0.9], "range_without_RPBE": [1.0, 0.9, 0.7]}}}, "in_rev-vdW-DF2": {"apart": {"MoO(NH3)*": "Mo to 4 Mo; O to 1 Mo", "MoO(NH2)*": "Mo to 4 Mo; N to 1 Mo; O to 1 Mo", "H*": "H to 4 Mo"}, "along_the_path": {"before": {"eV_against_the_top_on_the_structures_mesh": -0.32, "parting_N2–H4_Å": 1.03, "bonded": "Mo to 4 Mo; O to 1 Mo"}, "top": {"eV_against_the_top_on_the_structures_mesh": 0.0, "parting_N2–H4_Å": 1.3, "bonded": "Mo to 4 Mo; N to 1 Mo; H to 1 Mo; O to 1 Mo"}, "after": {"eV_against_the_top_on_the_structures_mesh": -1.61, "parting_N2–H4_Å": 2.95, "bonded": "Mo to 4 Mo; N to 1 Mo; H to 4 Mo; O to 1 Mo"}}, "at_the_top": {"bonds_to_the_slab_Å": {"Mo1–Mo(s)": [2.62, 2.62, 2.77, 2.78], "N2–Mo(s)": [2.33], "H4–Mo(s)": [1.92], "O6–Mo(s)": [2.03]}, "own_bonds_Å": {"Mo1–N2": 2.24, "N2–H3": 1.03, "N2–H4": 1.3, "N2–H5": 1.03, "Mo1–O6": 1.82}, "bader_charge_e": -0.53, "bader_charges_e": {"Mo1": 0.71, "N2": -1.12, "H3": 0.38, "H4": 0.09, "H5": 0.38, "O6": -0.96}, "work_function_eV": {"clean": 4.15, "with_it": 3.67}, "d_band_centre_of_the_bonded_atoms_when_clean_eV": -0.3, "largest_move_of_a_slab_atom_Å": 0.15, "wavenumbers_cm-1": "1053i 104 130 134 191 259 295 365 399 455 549 719 907 1164 1421 1506 3304 3387", "structure_Å": "Mo1 0.00 0.00 1.50; N2 1.59 1.47 2.05; H3 1.22 2.27 2.58; H4 2.44 2.10 1.31; H5 2.30 0.99 2.62; O6 -1.29 -1.26 1.74; Mo(s) 1.53 1.51 -0.27; Mo(s) -1.52 -1.50 -0.26; Mo(s) 1.40 -1.41 -0.21; Mo(s) -1.38 1.43 -0.21"}}, "run_times": ["a search for a fragment's poses with the learned potential PET-MAD (114 atoms): 671 s on 16 vCPUs (AMD EPYC).", "a search for a step's saddles with the learned potential PET-MAD (114 atoms): 1,037 s on 16 vCPUs (Intel Xeon).", "rev-vdW-DF2 search for a saddle and its ends in our DFT code, with the learned potential PET-MAD choosing the steps, 2 runs (114 atoms): 1,527 to 1,800 s each on 16 vCPUs (AMD EPYC, Intel Xeon).", "rev-vdW-DF2 relaxation of a slab in our DFT code (108 atoms): 56 s on 16 vCPUs (AMD EPYC).", "rev-vdW-DF2 single point on a slab in our DFT code, with a search for lower electronic states, 3 runs (108 to 114 atoms): 31 to 1,487 s each on 16 vCPUs (AMD EPYC, Intel Xeon).", "r²SCAN+rVV10 single point on a slab in our DFT code, with a search for lower electronic states, 2 runs (108 to 114 atoms): 227 to 379 s each on 16 vCPUs (AMD EPYC, Intel Xeon).", "optB88-vdW single point on a slab in our DFT code, with a search for lower electronic states, 2 runs (108 to 114 atoms): 95 to 260 s each on 16 vCPUs (Intel Xeon).", "RPBE single point on a slab in our DFT code, with a search for lower electronic states, 2 runs (108 to 114 atoms): 93 to 122 s each on 16 vCPUs (AMD EPYC, Intel Xeon).", "searches for saddles and their ends with a learned potential, and not DFT (114 atoms): 24 s on one shared H100.", "rev-vdW-DF2 force constants of an adsorbate by finite differences in our DFT code (114 atoms): 773 s on 16 vCPUs (AMD EPYC)."]}